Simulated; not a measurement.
{"formula": "MgAgAl", "space_group": "Pnma", "property": "orbital make-up of the electronic states", "method": {"name": "r²SCAN, with Löwdin's projections of the states", "program": "our DFT code", "known_error": "In our tests on 61 crystals, our DFT code and VASP agreed within 0.05 eV on a centre and 1 point on a share nine times in ten, but another choice of orbitals often changes a share by 10 to 60% of itself, and typically moves a centre by 0.1 eV, or by 0.3 for an early metal's d and 0.7 for a metal's p."}, "notes": ["Our DFT code projects the states on free atoms' orbitals, made orthogonal by Löwdin's method, and our own script averages over energy, so counts and shares are approximate.", "A shell's centre is the mean energy of the middle 80% of its filled states, over all its element's atoms, and its marks are the means around their 10% and 90% points. Its count includes its share of the bonds, so a formally empty shell has one too.", "Energies are from the Fermi level, and states are counted down to −12 eV, or −17 for Al 3p. A shell may have gaps between its marks, so its centre is a mean and needn't be a level. Weight in a distant band can pull a mark far out, and the centre too.", "Densities of states are of both spins, and are converged to about 5%, except beside narrow peaks and in dips. Those at the Fermi level are averaged over about 0.1 eV, so beside a steep edge they take in its tail.", "The rest of the states lies in shells that aren't named, such as most elements' outer s, or in no orbital, as between the atoms. Most metals' empty p shells aren't projected on, so their neighbours' counts and shares take in part of that weight."], "values": {"filled_shells": {"Ag 4d": {"electrons_per_atom": 9.8, "centre_eV": -5.89, "lower_mark_eV": -6.5, "upper_mark_eV": -5.0}, "Al 3p": {"electrons_per_atom": 3.0, "centre_eV": -3.15, "lower_mark_eV": -6.8, "upper_mark_eV": -0.6}}, "states_at_the_fermi_level_per_eV_per_atom": 0.28, "mean_states_per_eV_per_atom_in_ranges_from_the_fermi_level": {"−1.5 to 0 eV": 0.33, "−0.3 to 0 eV": 0.3, "0 to 0.3 eV": 0.27, "0 to 1.5 eV": 0.25}, "shares_at_the_fermi_level_percent": {"Al 3p": 55, "Ag 4d": 6, "the rest": 39}, "states_at_the_fermi_level_per_eV_per_atom_of_its_element": {"Ag 4d": 0.05, "Al 3p": 0.47}}, "structure": {"cell": {"a": 6.201, "b": 4.259, "c": 8.289}, "sites": [["Mg", "4c", 0.0511, 0.25, 0.1628], ["Ag", "4c", 0.2611, 0.25, 0.8397], ["Al", "4c", 0.1465, 0.25, 0.5314]], "relaxed_in": "r²SCAN", "starting_structure": "a calculated one from the Open Quantum Materials Database"}, "ground_state": {"method": "r²SCAN", "program": "our DFT code", "energy_above_hull_meV_per_atom": 27, "magnetic_order": "none"}, "notes_on_the_results": {"notes": ["Within 1.5 eV of the Fermi level the density of states, per eV and atom and averaged over about 0.1 eV, is highest (0.37) at −1.20 eV. Within 1.5 eV of the Fermi level it is lowest (0.20) at +0.90 eV.", "The remaining notes are on the crystal's structure and ground state.", "The crystal lies 27 meV per atom above another structure of this formula, one from our own calculations in space group Cmcm."]}, "run_times": {"this_property": ["Our DFT code, r²SCAN single point with density of states (12 atoms, 240 k-points, 1,408-point k-mesh for the density of states): 22 s on 16 vCPUs (AMD EPYC)."]}}